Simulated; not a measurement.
{"formula": "Mn2ZnGa", "space_group": "P4/mmm", "property": "magnetic moments under pressure", "method": {"name": "r²SCAN, from cells of slightly less and more volume with the shape and atoms relaxed, at 0 K", "program": "dft", "known_error": "In our tests of r²SCAN on three strongly magnetic metals, the net moment's fall with pressure was within 12% of the measured one in two of them, but three times too small in YFe₂, and in 29 crystals whose d ln m/d ln V was 1 or more, another meta-GGA found no magnetic order in half, and typically differed by a factor of two in the rest."}, "notes": ["r²SCAN can give V, Cr or Mn moments that are too large, or that the real metal lacks, and may then make it far too soft. In one test, on ten metals in which a third or more of the atoms were of those elements and had at least 1 μB, three bulk moduli were 24 to 43% below the measured ones, and the rest within 18%.", "The remaining notes are on the crystal's structure and ground state.", "r²SCAN can give a metal moments that are too large, or that the real one lacks, and can choose the wrong order.", "r²SCAN's large moments on Mn made several metals' volumes over 5% too large in our tests."], "values": {"log_moment_slope_with_log_volume": 0.68, "hydrostatic_bulk_modulus_GPa": 89.8}, "structure": {"cell": {"a": 3.956, "c": 3.64}, "sites": [["Mn", "2e", 0, 0.5, 0.5], ["Zn", "1a", 0, 0, 0], ["Ga", "1c", 0.5, 0.5, 0]], "relaxed_in": "r²SCAN", "starting_structure": "a calculated one from the Alexandria database"}, "ground_state": {"method": "r²SCAN", "program": "dft", "energy_above_hull_meV_per_atom": 0, "magnetic_order": "antiferromagnetic"}, "notes_on_the_results": {"notes": ["With 2% less and more volume (steps of 0.02 in ln V), and the shape and atoms relaxed, in the same magnetic order, the pressure changes by +1.87 and −1.72 GPa, which is a bulk modulus of 89.8 GPa. Each 1% of volume changes a by 0.33% and c by 0.34%.", "The integral of the spin density's size, which is 1.98 μB per atom, changes by −1.40% when squeezed and by +1.33% when stretched, so d ln m/d ln V is 0.68."]}, "run_times": {"this_property": ["r²SCAN relaxation in a fixed cell, 2 runs (16 atoms, 8×8×8 k-mesh, spin-polarised): 3 s (1 step) and 4 s (2 steps) on one H100 GPU.", "r²SCAN relaxation in a fixed cell, 5 runs (16 atoms, 8×8×8 k-mesh, spin-polarised): from 47 s (2 steps) to 85 s (3 steps) on 4 vCPUs, summing to 6.0 min.", "Together these used 24 vCPU-minutes and 7 s of an H100."]}}